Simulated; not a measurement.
{"formula": "MgHf2Zr", "space_group": "P4mm", "property": "electric field gradients and quadrupole couplings", "method": {"name": "r²SCAN", "program": "dft", "known_error": "In our tests on 74 crystals, 83 quadrupole couplings of various elements lay typically 10% from the measured ones, and within 25% four times in five, though small ones can be far off."}, "notes": ["The gradients are for atoms at rest. Vzz is the tensor's principal value of largest size. A coupling is the size of eQVzz/h, for the isotope's tabulated quadrupole moment Q (Stone, IAEA, INDC(NDS)-0833, 2021). A site's number counts its element's sites in the structure's order.", "Spin–orbit coupling is left out, which can move the gradients at and beside Hf. In our tests it moved some heavy elements' by next to nothing, and Bi's in Bi₂Se₃ by over half."], "caution": "Some of these results are doubtful; see the notes after them.", "structure": {"cell": {"a": 3.128, "c": 9.247}, "sites": [["Mg", "1a", 0, 0, 0], ["Hf", "1a", 0, 0, 0.4928], ["Hf", "1b", 0.5, 0.5, 0.2595], ["Zr", "1b", 0.5, 0.5, 0.7368]], "relaxed_in": "r²SCAN", "starting_structure": "a calculated one from the Open Quantum Materials Database"}, "values": {"sites": {"Mg": {"Vzz_1e21_V_per_m2": -1.07, "asymmetry": 0.0, "Vzz_axis": "along c", "isotope": "25Mg", "quadrupole_coupling_size_MHz": 5.14, "highest_NQR_line_MHz": 1.54}, "Hf1": {"Vzz_1e21_V_per_m2": null}, "Hf2": {"Vzz_1e21_V_per_m2": 5.81, "asymmetry": 0.0, "isotope": "177Hf", "quadrupole_coupling_size_MHz": 474, "highest_NQR_line_MHz": 102}, "Zr": {"Vzz_1e21_V_per_m2": -0.56, "asymmetry": 0.0, "isotope": "91Zr", "quadrupole_coupling_size_MHz": 2.39, "highest_NQR_line_MHz": 0.717}}}, "ground_state": {"method": "r²SCAN", "program": "dft", "energy_above_hull_meV_per_atom": 40, "magnetic_order": "none"}, "notes_on_the_results": {"notes": ["In 10²¹ V/m², Vzz comes out as −0.24 (asymmetry 0.00) at Hf1. That isn't given as a value, since it changes much with the k-points.", "At Hf2 and Zr, a coarser mesh of k-points may change the gradient by up to a quarter, or by 0.04 × 10²¹ V/m² where it is small."]}, "run_times": {"this_property": ["r²SCAN single point with electric field gradients (4 atoms, 11,250 k-points): 28 s on 16 vCPUs (AMD EPYC).", "r²SCAN single point with electric field gradients (4 atoms, 4,332 k-points): 47 s on 4 vCPUs (AMD EPYC).", "Together these used 11 vCPU-minutes."]}}